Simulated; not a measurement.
{"formula": "Li2Al2Si4O11(OH)2·H2O", "space_group": "P1", "property": "orbital make-up of the electronic states", "method": {"name": "r²SCAN, with Löwdin's projections of the states", "program": "our DFT code", "known_error": "In our tests on 61 crystals, our DFT code and VASP agreed within 0.05 eV on a centre and 1 point on a share nine times in ten, but another choice of orbitals often changes a share by 10 to 60% of itself, and typically moves a centre by 0.1 eV, or by 0.3 for an early metal's d and 0.7 for a metal's p."}, "notes": ["Our DFT code projects the states on free atoms' orbitals, made orthogonal by Löwdin's method, and our own script averages over energy, so counts and shares are approximate.", "A shell's centre is the mean energy of the middle 80% of its filled states, over all its element's atoms, and its marks are the means around their 10% and 90% points. Its count includes its share of the bonds, so a formally empty shell has one too.", "What a shell has below the lowest energy that is counted, as in the 2s bands of N, O and F, is left out, so its count can be short.", "Energies are from the valence-band top, and states are counted down to −12 eV. A shell may have gaps between its marks, so its centre is a mean and needn't be a level. Weight in a distant band can pull a mark far out, and the centre too.", "The shares of the highest filled and the lowest empty state are means over any states that are degenerate with them. Those within 0.3 eV can differ, since a flatter band nearby can outweigh that state.", "The remaining notes are on the crystal's structure and ground state.", "The gap in r²SCAN is typically 20 to 30% too narrow, by our tests."], "caution": "Some of these results are doubtful; see the notes after them.", "structure": {"cell": {"a": 4.95, "b": 7.528, "c": 8.412, "alpha": 68.09, "beta": 87.69, "gamma": 88.19}, "sites": [["Li", "1a", 0, 0, 0], ["Li", "1a", 0.4866, 0.2975, 0.4026], ["Al", "1a", 0.4751, 0.2279, 0.0877], ["Al", "1a", 0.9841, 0.2756, 0.5978], ["H", "1a", 0.424, 0.6695, 0.2647], ["H", "1a", 0.5353, 0.5509, 0.1611], ["H", "1a", 0.8354, 0.5676, 0.4058], ["H", "1a", 0.9736, 0.6668, 1.0294], ["Si", "1a", 0.3435, 0.6703, 0.8506], ["Si", "1a", 0.4865, 0.0888, 0.7949], ["Si", "1a", 0.8544, 0.6856, 0.6176], ["Si", "1a", 0.9752, 0.1019, 0.328], ["O", "1a", 0.1178, 0.2273, 0.4229], ["O", "1a", 0.128, 0.7487, 0.9969], ["O", "1a", 0.1698, 0.1017, 0.1686], ["O", "1a", 0.1743, 0.169, 0.778], ["O", "1a", 0.0659, 0.6293, 0.7659], ["O", "1a", 0.4508, 0.4759, 0.0049], ["O", "1a", 0.5154, 0.8693, 0.8142], ["O", "1a", 0.5615, 0.5739, 0.2693], ["O", "1a", 0.6231, 0.1145, 0.9569], ["O", "1a", 0.6483, 0.2143, 0.6196], ["O", "1a", 0.6821, 0.1917, 0.2615], ["O", "1a", 0.5493, 0.6373, 0.681], ["O", "1a", 0.9206, 0.8885, 0.4676], ["O", "1a", 0.9456, 0.5361, 0.5088]], "relaxed_in": "r²SCAN", "starting_structure": "a calculated one from the Materials Project"}, "values": {"filled_shells": {"Al 3p": {"electrons_per_atom": 0.7, "centre_eV": -4.28, "lower_mark_eV": -6.5, "upper_mark_eV": -2.0}, "H 1s": {"electrons_per_atom": 0.3, "centre_eV": -6.82, "lower_mark_eV": -8.2, "upper_mark_eV": -3.9}, "Si 3p": {"electrons_per_atom": 0.9, "centre_eV": -4.85, "lower_mark_eV": -7.1, "upper_mark_eV": -2.3}, "O 2p": {"electrons_per_atom": 5.2, "centre_eV": -3.21, "lower_mark_eV": -6.9, "upper_mark_eV": -0.8}}, "shares_within_0.3_eV_of_the_valence_band_top_percent": {"O 2p": 97, "Si 3p": 1, "the rest": 2}, "shares_within_0.3_eV_of_the_conduction_band_bottom_percent": {"H 1s": 14, "O 2p": 3, "Al 3p": 2, "Si 3p": 1, "the rest": 80}, "shares_of_the_highest_filled_state_percent": {"O 2p": 97, "Si 3p": 1, "the rest": 2}, "shares_of_the_lowest_empty_state_percent": {"H 1s": 13, "O 2p": 1, "Si 3p": 1, "Al 3p": 1, "the rest": 84}}, "ground_state": {"method": "r²SCAN", "program": "our DFT code", "energy_above_hull_meV_per_atom": 84, "magnetic_order": "none"}, "notes_on_the_results": {"notes": ["The rest of the states lies in shells that aren't named, such as most elements' outer s, or in no orbital, as between the atoms. At the conduction-band bottom it is so large that the named shells are a poor description. Most metals' empty p shells aren't projected on, so their neighbours' counts and shares take in part of that weight.", "The remaining notes are on the crystal's structure and ground state.", "The crystal's relaxation moved far from the starting structure.", "Another structure of this formula, a measured one (COD 9005576) in space group P1 too but with its atoms arranged differently, lies 82 meV per atom below the crystal."]}, "run_times": {"this_property": ["Our DFT code, r²SCAN single point with density of states (26 atoms, 80 k-points, 616-point k-mesh for the density of states): 83 s on 16 vCPUs (AMD EPYC)."]}}